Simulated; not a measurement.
{"formula": "KMnVCl6", "space_group": "P312", "property": "electric field gradients and quadrupole couplings", "method": {"name": "r²SCAN+U+rVV10 (U = 1.7 eV on Mn and 1 eV on V)", "program": "dft", "known_error": "In our tests on 74 crystals, none a known magnet or with a U, 83 quadrupole couplings lay typically 10% from the measured ones, but small ones can be far off, and in four salts with nearly degenerate d orbitals Fe's Mössbauer splittings were mostly 1.6 to 3 times too large."}, "notes": ["The gradients are for atoms at rest. Vzz is the tensor's principal value of largest size. A coupling is the size of eQVzz/h, for the isotope's tabulated quadrupole moment Q (Stone, IAEA, INDC(NDS)-0833, 2021).", "The gradients are those of the magnetic state, whose order, uneven filling of the orbitals or slight distortion can give a site a gradient or an asymmetry that the structure's symmetry forbids. Where it makes a site's atoms differ, the largest is given. An NQR line leaves out the hyperfine field of that order, which would split it.", "The remaining notes are on the crystal's structure and ground state.", "In our tests on five chlorides and bromides, the gap in r²SCAN with a U was up to 1.5 eV too narrow.", "r²SCAN+U+rVV10 can choose the wrong magnetic order, or give one to a crystal that really has none."], "caution": "Some of these results are doubtful; see the notes after them.", "values": {"sites": {"K": {"Vzz_1e21_V_per_m2": -1.23, "asymmetry": 0.0, "isotope": "39K", "quadrupole_coupling_size_MHz": 1.8, "highest_NQR_line_MHz": 0.899}, "Mn": {"Vzz_1e21_V_per_m2": 0.8, "asymmetry": 0.0, "isotope": "55Mn", "quadrupole_coupling_size_MHz": 6.35, "highest_NQR_line_MHz": 1.9}, "V": {"Vzz_1e21_V_per_m2": 7.58, "asymmetry": 0.0, "isotope": "51V", "quadrupole_coupling_size_MHz": 9.53, "highest_NQR_line_MHz": 2.04}, "Cl": {"Vzz_1e21_V_per_m2": -8.09, "asymmetry": 0.86, "Vzz_axis": "at 88° to its shortest bond (to V)", "isotope": "35Cl", "quadrupole_coupling_size_MHz": 16.0, "highest_NQR_line_MHz": 8.93}}}, "structure": {"cell": {"a": 6.394, "c": 6.761}, "sites": [["K", "1a", 0, 0, 0], ["Mn", "1d", "1/3", "2/3", 0.5], ["V", "1f", "2/3", "1/3", 0.5], ["Cl", "6l", 0.3713, 0.0162, 0.2964]], "relaxed_in": "r²SCAN+U+rVV10 (U = 1.7 eV on Mn and 1 eV on V)", "starting_structure": "a calculated one from the Alexandria database"}, "ground_state": {"method": "r²SCAN+U+rVV10", "program": "dft", "energy_above_hull_meV_per_atom": 17, "magnetic_order": "ferromagnetic", "kind_of_order_is_decided_in_this_method": false}, "notes_on_the_results": {"notes": ["By Löwdin's projections, Cl's p orbital along the axis of Vzz holds 1.94 electrons, and the two across it 1.82 each on average. These counts move charge from anions to cations, so they compare only between sites with like neighbours, and to about 0.03 electron. In our tests an imbalance of under 0.2 electron followed the gradient poorly.", "Where the asymmetry is near 1, Vzz's sign and axis say little.", "The remaining notes are on the crystal's structure and ground state.", "The magnetic order is undecided, since the lowest states are too close to rank with confidence.", "The gap depends on the order: in r²SCAN+U+rVV10 and on the same k-points, another state, with opposed spins and no net moment, has a gap that is 0.06 eV wider.", "The electrons with a U may settle in several states, and this is the lowest that a search found in this cell."]}, "run_times": {"this_property": ["r²SCAN+U+rVV10 single point with electric field gradients (9 atoms, 192 k-points, spin-polarised): 96 s on 4 vCPUs (Intel Xeon).", "r²SCAN+U+rVV10 single point (9 atoms, 192 k-points, spin-polarised): 2.0 min on 4 vCPUs (Intel Xeon).", "Together these used 15 vCPU-minutes."]}}